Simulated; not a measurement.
{"formula": "Cd2PdCl6", "space_group": "C2/c", "property": "orbital make-up of the electronic states", "method": {"name": "r²SCAN+rVV10, with Löwdin's projections of the states", "program": "our DFT code", "known_error": "In our tests on 61 crystals, our DFT code and VASP agreed within 0.05 eV on a centre and 1 point on a share nine times in ten, but another choice of orbitals often changes a share by 10 to 60% of itself, and typically moves a centre by 0.1 eV, or by 0.3 for an early metal's d and 0.7 for a metal's p."}, "notes": ["Our DFT code projects the states on free atoms' orbitals, made orthogonal by Löwdin's method, and our own script averages over energy, so counts and shares are approximate.", "A shell's centre is the mean energy of the middle 80% of its filled states, over all its element's atoms, and its marks are the means around their 10% and 90% points. Its count includes its share of the bonds, so a formally empty shell has one too.", "In our tests against measurement (in arXiv:1505.05245 and arXiv:2007.11150), r²SCAN put the d states of Zn and Cd 1.6 to 3.2 eV too high.", "Energies are from the valence-band top, and states are counted down to −12 eV, or −17 for Cd 4d and Cl 3p. A shell may have gaps between its marks, so its centre is a mean and needn't be a level. Weight in a distant band can pull a mark far out, and the centre too.", "The shares of the highest filled and the lowest empty state are means over any states that are degenerate with them. Those within 0.3 eV can differ, since a flatter band nearby can outweigh that state.", "The rest of the states lies in shells that aren't named, such as most elements' outer s, or in no orbital, as between the atoms. Most metals' empty p shells aren't projected on, so their neighbours' counts and shares take in part of that weight.", "The remaining notes are on the crystal's structure and ground state.", "In our tests on compounds of Rh, Ir, Pd, Pt or Au with oxygen or a halogen, the gap in r²SCAN+rVV10 was typically 30 to 50% narrower than HSE06's, which may itself be too wide."], "values": {"filled_shells": {"Cd 4d": {"electrons_per_atom": 10.0, "centre_eV": -7.32, "lower_mark_eV": -7.6, "upper_mark_eV": -6.7}, "Pd 4d": {"electrons_per_atom": 8.8, "centre_eV": -1.5, "lower_mark_eV": -4.5, "upper_mark_eV": -0.1}, "Cl 3p": {"electrons_per_atom": 5.5, "centre_eV": -2.37, "lower_mark_eV": -4.6, "upper_mark_eV": -0.8}}, "shares_within_0.3_eV_of_the_valence_band_top_percent": {"Pd 4d": 59, "Cl 3p": 38, "the rest": 3}, "shares_within_0.3_eV_of_the_conduction_band_bottom_percent": {"Cl 3p": 48, "Pd 4d": 45, "the rest": 6}, "shares_of_the_highest_filled_state_percent": {"Pd 4d": 56, "Cl 3p": 41, "the rest": 2}, "shares_of_the_lowest_empty_state_percent": {"Pd 4d": 47, "Cl 3p": 46, "the rest": 7}}, "structure": {"cell": {"a": 13.858, "b": 10.025, "c": 7.348, "beta": 114.92}, "sites": [["Cd", "8f", 0.2424, 0.0804, 0.3056], ["Pd", "4e", 0, 0.3346, 0.25], ["Cl", "8f", 0.0726, 0.3331, 0.5962], ["Cl", "8f", 0.1359, 0.0555, 0.9327], ["Cl", "8f", 0.1683, 0.3331, 0.2595]], "relaxed_in": "r²SCAN+rVV10", "starting_structure": "a calculated one from the Alexandria database"}, "ground_state": {"method": "r²SCAN+rVV10", "program": "our DFT code", "energy_above_hull_meV_per_atom": 77, "magnetic_order": "none"}, "run_times": {"this_property": ["Our DFT code, r²SCAN+rVV10 single point with density of states (18 atoms, 4×4×4 k-mesh, 441-point k-mesh for the density of states): 29 s on 16 vCPUs (AMD EPYC)."]}}